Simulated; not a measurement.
{"material": "amorphous C₇₁B₂₉ at 2.765 g/cm³", "family": "covalent amorphous films", "design": {"base": "C", "second": "B", "second_percent": 29, "third": null, "third_percent": 0, "fourth": null, "fourth_percent": 0, "packing": 88}, "nominal_atomic_percent": {"B": 29.0, "C": 71.0}, "method": "Learned potentials (NEPs) cooled 6 melts of about 99 atoms (starting temperature 3900 to 4600 K) at 8.5 to 160 K/ps, at the design's density. Of several coolings of each, the amorphous one of lowest energy was annealed by the learned potential PET-MAD. The amorphous ones were 5 from NEP89. r²SCAN+rVV10 then relaxed each glass's atoms at 0 K. Springs hindered gas molecules from forming while it was hot, and where there is Si they also hinder any O from bonding to C or H. The density is an input. So fast a quench leaves far more dangling bonds than a real film has, and the composition may really crystallise or unmix. VASP then calculated the cells in r²SCAN+rVV10 at one k-point, without spin. A cell counts as relaxed if no force is over 0.15 eV/Å. A learned potential proposes how the ions follow a strain or a field, and directions in which it slides are pinned. That can leave one cell's modulus a fifth too high. The moduli are Voigt's averages, an upper bound. Neighbours are counted within 0.4 Å of the sum of their covalent radii but not across four-membered rings, and their means are over the atoms other than hydrogen. The mean bond length averages each kind of bond's median, and leaves out bonds to hydrogen. The formation energy is from the elements' crystals and molecules, whose runs had their own cutoff and k-meshes, with no correction. The electrons' responses are plain r²SCAN's. The spectrum is of independent electrons on a finer mesh, with the empty bands raised by HSE06's shift. The index is at 633 nm, from ε∞ in a finite field, with that spectrum's dispersion. A defect's absorption can pull a cell's index below √ε∞.", "check_against_measurements": {"summary": "Against measurements on deposited films, at their measured densities, this method's mean error, and its root-mean-square error in a change, were: Young's modulus 15% high and 31% (9 cases, and 4 with no value); index 31% high and 76% (10 cases, and 7 with no value); dielectric constant κ 4% low and 23% (13 cases, and 1 with no value). Over amorphous materials of all sorts, they were 1% high and 2% for 50 bond lengths, and 1% high and 13% for 53 coordination numbers. The index did no better than predicting no change. No formation energy or thermal conductivity was compared.", "properties": {"Young's modulus": {"bar": "missed, with an error in a change of 31%, against a bar of 22% and 143% for predicting no change", "least_change_taken_as_resolved": "37%"}, "dielectric constant κ": {"bar": "missed, with an error in a change of 23%, against a bar of 15% and 40% for predicting no change", "least_change_taken_as_resolved": "27%"}, "mean bond length": {"bar": "missed, with an error in a change of 2.7% among films, against a bar of 2% and 22% for predicting no change", "least_change_taken_as_resolved": "4%"}, "mean coordination number": {"bar": "missed, with an error in a change of 13% (15% among films), against a bar of 10% and 69% for predicting no change", "least_change_taken_as_resolved": "17%"}}, "failed": {"refractive index": "an error in a change of 76%, against a bar of 3.5% and 18% for predicting no change"}}, "caution": "Some of these results are doubtful; see the notes after them.", "density_g_per_cm3": {"mean": 2.765, "standard_error": 0.0, "cells": 5}, "youngs_modulus_gpa": {"mean": 457.274, "standard_error": 9.46, "cells": 5}, "mean_coordination": {"mean": 3.823, "standard_error": 0.022, "cells": 5}, "mean_bond_length_angstrom": {"mean": 1.57, "standard_error": 0.003, "cells": 5}, "formation_energy_ev_per_atom": {"mean": 0.497, "standard_error": 0.013, "cells": 5}, "pressure_gpa": {"mean": 8.63, "standard_error": 1.041, "cells": 5}, "reuss_lower_bound_on_youngs_modulus_gpa": 432.067, "neighbours": {"B": {"B": {"number": 0.875, "median_distance_angstrom": 1.871}, "C": {"number": 3.132, "median_distance_angstrom": 1.587}}, "C": {"B": {"number": 1.278, "median_distance_angstrom": 1.587}, "C": {"number": 2.47, "median_distance_angstrom": 1.509}}}, "notes_on_the_results": {"remarks": ["1 of the 6 melts ended with crystallites or stacked layers, and is left out.", "Cell 1 gave no response to a field. Its ε∞ was very uneven or far too large, as a level in the gap can make it, and is left out.", "Cell 3 gave no response to a field. The electrons didn't reach self-consistency.", "Cell 4 gave no response to a field. Its gap in r²SCAN is under 0.25 eV, which is too narrow for a finite field.", "Cell 2's response to a field is kept, but is doubtful. Its gap in r²SCAN is under 0.25 eV on the spectrum's finer mesh, and defect levels often inflate such a cell's ε∞, which here is 10.4.", "HSE06's highest filled and lowest empty levels at Γ, which may be a defect's, lie 0.96, 0.64, 0.90, 0.36 eV apart in the cells. It puts the six levels on each side of the gap 0.62 eV further apart, on average, than r²SCAN does."]}, "run_times": ["melt and quenches on learned NEPs in LAMMPS, and an anneal on PET-MAD-S 1.6, 6 runs (97 to 103 atoms): 7,009 to 7,510 s each on 4 vCPUs (AMD EPYC).", "r²SCAN+rVV10 relaxation in VASP, 5 runs (97 to 103 atoms): 400 to 1,859 s each on 16 vCPUs (AMD EPYC, Intel Xeon).", "r²SCAN response to a field in VASP, 2 runs (97 to 103 atoms): 581 to 610 s each on 16 vCPUs (Intel Xeon).", "r²SCAN+rVV10 force constants in VASP, with no result: 441 s on 16 vCPUs (AMD EPYC).", "r²SCAN+rVV10 elastic constants in VASP, 5 runs (97 to 103 atoms): 562 to 1,704 s each on 16 vCPUs (AMD EPYC, Intel Xeon).", "HSE06 levels in VASP, 4 runs (97 to 103 atoms): 67 to 131 s each on 16 vCPUs (AMD EPYC).", "r²SCAN optical spectrum in VASP, 4 runs (97 to 103 atoms): 293 to 352 s each on 16 vCPUs (AMD EPYC).", "r²SCAN+rVV10 force constants in VASP (103 atoms): 638 s on 16 vCPUs (AMD EPYC).", "r²SCAN response to a field in VASP, with no result, 2 runs: 68 to 5,985 s each on 16 vCPUs (AMD EPYC)."]}